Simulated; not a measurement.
{"formula": "Ba3Sn2O7", "space_group": "Cmmm", "property": "lattice thermal conductivity", "of": {"temperature_K": 300}, "method": {"name": "harmonic phonons by finite displacements in r²SCAN+rVV10", "program": "Our DFT code for the forces and phonopy 4.13 for the interpolation, with our own scripts for the force constants and sums", "known_error": "In our tests of r²SCAN, 11 of 136 crystals with a measured structure had an imaginary mode, and in 7 crystals whose lowest mode was at 20i to 73i cm⁻¹, VASP's lay within 9 cm⁻¹ of it."}, "notes": ["Wavevectors q are in the reciprocal axes of the conventional cell. After ≡ comes the shortest equivalent one.", "The values leave out spin–orbit coupling.", "The remaining notes are on the crystal's structure and ground state.", "The gap in r²SCAN+rVV10 is typically 20 to 30% too narrow, by our tests."], "caution": "The crystal's structure or ground state is in some doubt; see the notes after the results.", "values": {"conductivity_W_per_m_K": null}, "structure": {"cell": {"a": 4.158, "b": 21.885, "c": 4.052}, "sites": [["Ba", "2a", 0, 0, 0], ["Ba", "4i", 0, 0.1825, 0], ["Sn", "4j", 0, 0.4049, 0.5], ["O", "2c", 0.5, 0, 0.5], ["O", "4i", 0, 0.4058, 0], ["O", "4j", 0, 0.0937, 0.5], ["O", "4j", 0, 0.3114, 0.5]], "relaxed_in": "r²SCAN+rVV10", "starting_structure": "a calculated one from the Alexandria database"}, "ground_state": {"method": "r²SCAN+rVV10", "program": "our DFT code", "energy_above_hull_meV_per_atom": 81, "magnetic_order": "none"}, "notes_on_the_results": {"notes": ["No conductivity was calculated, since the Boltzmann equation needs every phonon to be real.", "There are imaginary modes at 1 of the 6 wavevectors that were calculated. The lowest calculated mode is 43i cm⁻¹ at the zone-boundary point q = (1, 0, 0) ≡ (0, 1, 0). It has 59% of its kinetic energy on Ba, 27% on Sn and 14% on O, and moves the atoms mostly along c. So the crystal would distort at 0 K, unless zero-point motion prevents it. Heat can make such a structure stable, which harmonic phonons can't show.", "The remaining notes are on the crystal's structure and ground state.", "The crystal lies 81 meV per atom above another structure of this formula, one from the Materials Project in space group I4/mmm."]}, "run_times": {"this_property": ["Our DFT code, r²SCAN+rVV10 single point (12 atoms, 160 k-points): 20 s on 4 vCPUs (AMD EPYC).", "Our DFT code, r²SCAN+rVV10 single point, 57 runs: from 8 s (12 atoms, 160 k-points) to 20 s (24 atoms, 80 k-points) on 16 vCPUs, summing to 15 min.", "Our DFT code, r²SCAN DFPT permittivity and Born charges with their ground state (12 atoms, 80 k-points, further k-points of its own for the field's response): 15 s on 16 vCPUs (AMD EPYC).", "phonopy, phonon spectrum and thermal properties from given force constants (12 atoms): 3 s on 4 vCPUs (AMD EPYC).", "phonopy, phonon density of states from given force constants (12 atoms): 2 s on 4 vCPUs (AMD EPYC).", "Together these used 4.0 vCPU-hours."]}}